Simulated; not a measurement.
{"formula": "ScAlGe", "space_group": "Pnma", "property": "electric field gradients and quadrupole couplings", "method": {"name": "r²SCAN", "program": "dft", "known_error": "In our tests on 74 crystals, 83 quadrupole couplings of various elements lay typically 10% from the measured ones, and within 25% four times in five, though small ones can be far off."}, "notes": ["The gradients are for atoms at rest. Vzz is the tensor's principal value of largest size. A coupling is the size of eQVzz/h, for the isotope's tabulated quadrupole moment Q (Stone, IAEA, INDC(NDS)-0833, 2021)."], "caution": "Some of these results are doubtful; see the notes after them.", "values": {"sites": {"Sc": {"Vzz_1e21_V_per_m2": -1.43, "asymmetry": 0.39, "isotope": "45Sc", "quadrupole_coupling_size_MHz": 7.58, "highest_NQR_line_MHz": 1.6}, "Al": {"Vzz_1e21_V_per_m2": 1.19, "asymmetry": 0.55, "Vzz_axis": "towards a neighbouring Ge", "isotope": "27Al", "quadrupole_coupling_size_MHz": 4.21, "highest_NQR_line_MHz": 1.2}, "Ge": {"Vzz_1e21_V_per_m2": 7.31, "asymmetry": 0.25, "isotope": "73Ge", "quadrupole_coupling_size_MHz": 34.6, "highest_NQR_line_MHz": 5.74}}}, "structure": {"cell": {"a": 6.589, "b": 3.931, "c": 8.24}, "sites": [["Sc", "4c", 0.0243, 0.25, 0.1711], ["Al", "4c", 0.1605, 0.25, 0.5729], ["Ge", "4c", 0.2725, 0.25, 0.8754]], "relaxed_in": "r²SCAN", "starting_structure": "a calculated one from the Alexandria database"}, "ground_state": {"method": "r²SCAN", "program": "dft", "energy_above_hull_meV_per_atom": 52, "magnetic_order": "none"}, "notes_on_the_results": {"notes": ["By Löwdin's projections, Al's p orbital along the axis of Vzz holds 0.67 electrons, and the two across it 0.75 each on average. These counts move charge from anions to cations, so they compare only between sites with like neighbours, and to about 0.03 electron. In our tests an imbalance of under 0.2 electron followed the gradient poorly.", "At Sc and Ge, a coarser mesh of k-points may change the gradient by up to a quarter, or by 0.04 × 10²¹ V/m² where it is small.", "The remaining notes are on the crystal's structure and ground state.", "The crystal lies 52 meV per atom above another structure of this formula, one from the Materials Project in space group Cmcm."]}, "run_times": {"this_property": ["r²SCAN single point with electric field gradients, 2 runs (12 atoms): 7 s (420 k-points) and 19 s (924 k-points) on 16 vCPUs (Intel Xeon).", "r²SCAN single point (12 atoms, 420 k-points): 7 s on 16 vCPUs (AMD EPYC).", "Together these used 8.8 vCPU-minutes."]}}